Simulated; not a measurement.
{"formula": "CdIn4As4S", "space_group": "R3m", "property": "lattice thermal conductivity", "of": {"temperature_K": 300}, "method": {"name": "the phonons' Boltzmann equation with three-phonon, four-phonon and isotope scattering, and wave-like tunnelling between branches, on forces from r²SCAN+rVV10", "program": "The DFT code, phono3py 4.13 and FourPhonon 1.3, with our own scripts for the force constants", "known_error": "In our test of r²SCAN near 300 K on 44 crystals that are bonded in three dimensions, it lay typically 13% above single crystals' measured values and 50% above polycrystals', and one in ten was off by a factor of 2."}, "notes": ["The crystal is taken as perfectly ordered, and any mixing of its elements on one kind of site, as in a solid solution, would usually lower the conductivity, and greatly if their masses differ widely.", "The conductivity is a mean over directions, for the perfect lattice as it is at 0 K, whether or not that survives to this temperature.", "The force constants were fitted to the forces in 142 randomly displaced supercells, without the long-range forces of Born charges, for which the crystal's gap in r²SCAN+rVV10 is too narrow.", "The strongest bonds set the cubic forces' share, which says little of a loosely held atom.", "The carriers' medians are weighted by the heat that each mode carries, and that of the free path needn't be the product of the other two. These medians follow whichever modes still carry the heat, so more scattering can raise them.", "Branches are counted from the lowest at each wavevector.", "The phonons' mesh has 867 wavevectors, and a listed mode's share of the heat is that of all its equivalent wavevectors together. The modes nearest Γ also stand for the longer waves that the mesh misses, so their shares, and those of the lowest frequencies, depend on the mesh. The four-phonon rates are sampled at random, so the lifetime and share of a mode that is scattered mostly that way can be far off.", "Tunnelling between branches is in the conductivity, and is left out of the shares of the heat and of the medians.", "The grains' walls are taken to scatter every phonon. The values by axis within one grain have the bulk crystal's tunnelling.", "An element's sites are numbered in the order in which the structure lists them.", "Wavevectors q are in the reciprocal axes of the conventional cell."], "caution": "The crystal's structure or ground state is in some doubt; see the notes after the results.", "values": {"conductivity_W_per_m_K": 14, "conductivity_by_axis_W_per_m_K": {"a": 15, "b": 15, "c": 12}, "isotopically_pure_conductivity_W_per_m_K": 15, "conductivity_in_100_nm_grains_W_per_m_K": 5.3, "conductivity_by_axis_within_one_100_nm_grain_W_per_m_K": {"a": 6.1, "b": 6.1, "c": 3.8}, "frequency_below_which_heat_is_carried_in_100_nm_grains_cm-1": {"50%": 50, "90%": 110}, "percent_of_heat_by_the_lowest_three_branches_in_100_nm_grains": 36, "lattice_thermal_diffusivity_mm2_per_s": 10, "isochoric_heat_capacity_MJ_per_m3_K": 1.42, "heat_carriers": {"median_free_path_nm": 250, "median_speed_km_per_s": 2.0, "median_lifetime_ps": 120, "percent_of_heat_capacity_that_carries_half_the_heat": 0.97}, "frequency_below_which_heat_is_carried_cm-1": {"50%": 33, "90%": 73}, "percent_of_heat_by_frequency_cm-1": {"0 to 20": 14, "20 to 40": 47, "40 to 60": 23, "60 to 80": 8, "80 to 100": 2, "100 to 120": 2, "over 120": 3}, "percent_of_heat_by_branch": {"1": 18, "2": 22, "3": 17, "4": 5, "5": 11, "6": 2, "7 to 30": 25}, "modes_that_carry_the_most_heat": [{"branch": 3, "at": "q = (1/17, 0, 0)", "equivalent_wavevectors": 6, "frequency_cm-1": 23, "speed_km_per_s": 4.3, "lifetime_ps": 420, "percent_of_heat": 9.0}, {"branch": 2, "at": "q = (1/17, 0, 0)", "equivalent_wavevectors": 6, "frequency_cm-1": 12, "speed_km_per_s": 2.3, "lifetime_ps": 690, "percent_of_heat": 4.0}, {"branch": 5, "at": "q = (0, 0, 1)", "equivalent_wavevectors": 2, "frequency_cm-1": 28, "speed_km_per_s": 4.3, "lifetime_ps": 360, "percent_of_heat": 3.8}, {"branch": 1, "at": "q = (1/17, 0, 0)", "equivalent_wavevectors": 6, "frequency_cm-1": 10, "speed_km_per_s": 2.0, "lifetime_ps": 530, "percent_of_heat": 2.4}, {"branch": 5, "at": "q = (0, 1/17, 1)", "equivalent_wavevectors": 6, "frequency_cm-1": 35, "speed_km_per_s": 3.9, "lifetime_ps": 120, "percent_of_heat": 2.3}, {"branch": 2, "at": "q = (0, 1/17, 1)", "equivalent_wavevectors": 6, "frequency_cm-1": 20, "speed_km_per_s": 2.3, "lifetime_ps": 310, "percent_of_heat": 2.1}, {"branch": 1, "at": "q = (1/17, 0, 1)", "equivalent_wavevectors": 6, "frequency_cm-1": 19, "speed_km_per_s": 2.3, "lifetime_ps": 310, "percent_of_heat": 2.0}, {"branch": 1, "at": "q = (1/17, 1/17, 1)", "equivalent_wavevectors": 12, "frequency_cm-1": 23, "speed_km_per_s": 2.3, "lifetime_ps": 180, "percent_of_heat": 1.8}], "heat_capacity_weighted_anharmonic_linewidth_percent_of_frequency": 1.0, "cubic_forces_at_classical_thermal_displacements_percent_of_harmonic": 19, "four_phonon_percent_of_heat_carrying_phonons_scattering": 28, "tunnelling_percent_of_conductivity": 1}, "structure": {"cell": {"a": 4.275, "c": 52.262}, "sites": [["Cd", "3a", 0, 0, 0], ["In", "3a", 0, 0, 0.1996], ["In", "3a", 0, 0, 0.3983], ["In", "3a", 0, 0, 0.6003], ["In", "3a", 0, 0, 0.7988], ["As", "3a", 0, 0, 0.1489], ["As", "3a", 0, 0, 0.5496], ["As", "3a", 0, 0, 0.7481], ["As", "3a", 0, 0, 0.9504], ["S", "3a", 0, 0, 0.3504]], "relaxed_in": "r²SCAN+rVV10", "starting_structure": "a calculated one from the Materials Project"}, "ground_state": {"method": "r²SCAN+rVV10", "program": "dft", "energy_above_hull_meV_per_atom": 13, "magnetic_order": "none"}, "notes_on_the_results": {"notes": ["The conductivity would be 46% higher without four-phonon scattering, and 1% lower in the relaxation-time approximation.", "Our own correction for the longest sound waves, which phono3py's mesh samples poorly, gives 13% of the conductivity.", "By the fitted force constants, the lowest optical mode at Γ is 29 cm⁻¹, moving the atoms mostly perpendicular to c, with 59% of its kinetic energy on In (23% on In3 and 22% on In2) and 35% on As (13% on As3 and 13% on As4); and the lowest mode of the waves that double the cell, at q = (0, 0, 3/2), is 17 cm⁻¹, moving the atoms mostly perpendicular to c, with 60% of its kinetic energy on In (21% on In4 and 19% on In1) and 38% on As (14% on As1 and 12% on As2). Under 40 cm⁻¹ the fit can be off by tens of cm⁻¹, and can hide a weak instability.", "A separate calculation of its harmonic spectrum, by frozen waves, found no imaginary mode at its own wavevectors.", "The remaining notes are on the crystal's structure and ground state.", "In r²SCAN+rVV10, a gap as narrow as this crystal's is often half the real one, or less."]}, "run_times": {"this_property": ["Drawing of randomly displaced supercells: 1 s on 4 vCPUs (Intel Xeon).", "r²SCAN+rVV10 single point, 146 runs: from 21 s (30 atoms, 36 k-points) to 3.0 min (50 atoms, 24 k-points) on 16 vCPUs, summing to 1.8 h.", "phono3py and FourPhonon, phonon Boltzmann transport with three-phonon scattering and randomly sampled four-phonon processes, after a fit of force constants to given forces (10 atoms, 867 three-phonon q-points): 2.5 min on 16 vCPUs (Intel Xeon).", "Together these used 29 vCPU-hours."]}}